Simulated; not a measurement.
{"formula": "AgBi2InS5", "space_group": "Cmc2_1", "property": "self-trapping of a carrier as a small polaron", "of": {"carrier": "electron"}, "method": {"name": "r²SCAN supercell at one k-point, searched from several distortions in PBEsol, with the carrier's self-interaction avoided by taking its energy from an orbital of the distorted, neutral cell and its forces from a run with a twentieth of it", "program": "VASP 6.6.1, with our DFT code for the permittivities", "known_error": "In 34 cases in oxides and halides, of which only three were free holes, it agreed with measurement on whether a carrier traps itself."}, "notes": ["A starting distortion around a single atom was calculated for Bi and In, and for no other element.", "Only a few of the crystal's bonds and sites were distorted, so a trap elsewhere isn't ruled out.", "The values leave out spin–orbit coupling.", "The remaining notes are on the crystal's structure and ground state.", "r²SCAN puts Cu's and Ag's filled d levels too high, so such a compound's gap is typically 0.6 to 1.1 eV too narrow, and can close.", "With spin–orbit coupling a gap in r²SCAN is usually too narrow, so it needn't be nearer the real one than the gap without."], "structure": {"cell": {"a": 3.923, "b": 17.691, "c": 12.714}, "sites": [["Ag", "4a", 0, 0.0124, 0], ["Bi", "4a", 0, 0.347, 0.2778], ["Bi", "4a", 0, 0.4047, 0.7338], ["In", "4a", 0, 0.2937, 0.9828], ["S", "4a", 0, 0.0033, 0.6972], ["S", "4a", 0, 0.1453, 0.924], ["S", "4a", 0, 0.2064, 0.329], ["S", "4a", 0, 0.2192, 0.6136], ["S", "4a", 0, 0.4347, 0.9328]], "relaxed_in": "r²SCAN", "starting_structure": "a calculated one from the Alexandria database"}, "values": {"trapping_energy_eV": 0.0}, "ground_state": {"method": "r²SCAN", "program": "our DFT code", "energy_above_hull_meV_per_atom": 46, "magnetic_order": "none"}, "notes_on_the_results": {"notes": ["The supercell has 54 atoms, and its images lie 10.6 Å apart. In that cell, at one mean-value k-point, away from Γ, VASP relaxed five starting distortions with PBEsol, in which none bound the electron, and then the likeliest of them with r²SCAN. In r²SCAN, at that k-point, the undistorted cell's lowest empty orbital is 44% on Bi, 36% on S and 19% on In, counting only what lies within spheres about the atoms, which would miss much of it if it is s-like.", "No self-trapped electron was found. From the likeliest starting structure it spread too far to count as localised in both functionals, even when the forces that it exerts on the atoms were artificially increased. So the trapping energy is given as 0. A large polaron, wider than the cell, isn't ruled out."]}, "run_times": {"this_property": ["Our DFT code, r²SCAN single point (18 atoms, 24 k-points): 15 s on 4 vCPUs (AMD EPYC).", "Our DFT code, r²SCAN DFPT Γ-point phonons, permittivity and Born charges with their ground state (18 atoms, 81 k-points, further k-points of its own for the field's response): 2.9 min on 16 vCPUs (AMD EPYC).", "Our DFT code, r²SCAN DFPT Γ-point phonons with their ground state (18 atoms, 240 k-points): 4.5 min on 16 vCPUs (AMD EPYC)."]}}